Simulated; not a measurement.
{"formula": "Mg5TeSe4", "space_group": "I-4m2", "property": "Raman spectrum", "method": {"name": "harmonic modes at Γ, from force constants by displacements in r²SCAN+rVV10, and Born charges and Raman tensors by perturbation theory in r²SCAN, with Placzek's formula for a powder's areas at 532 nm and 300 K, off resonance", "program": "The DFT code, with our own scripts for the modes, their symmetries and their areas", "known_error": "In our tests on 40 insulators, half of 110 measured Raman lines were met within 1.4%, and nine in ten within 7%; the line of largest area was the one that is measured strongest in 8 of 10 crystals (whose spectra we took from memory), and no efficiency was set against a measured one."}, "notes": ["Strongest means of largest area. Widths aren't calculated, and a narrow line may stand taller.", "Only a few kinds of bond are examined in naming a mode's motion, so it may also stretch others.", "The values leave out spin–orbit coupling.", "The remaining notes are on the crystal's structure and ground state.", "The gap in r²SCAN+rVV10 is typically 20 to 30% too narrow, by our tests."], "caution": "Some of these results are doubtful; see the notes after them.", "structure": {"cell": {"a": 4.274, "c": 29.988}, "sites": [["Mg", "2a", 0, 0, 0], ["Mg", "4e", 0, 0, 0.1925], ["Mg", "4e", 0, 0, 0.4041], ["Te", "2c", 0, 0.5, 0.25], ["Se", "4f", 0, 0.5, 0.048], ["Se", "4f", 0, 0.5, 0.6441]], "relaxed_in": "r²SCAN+rVV10", "starting_structure": "a calculated one, made by putting other elements into a structure from the Materials Project or the Crystallography Open Database and relaxing it with the learned potential PET-OMat"}, "values": {"lines_allowed_by_symmetry": 18, "strongest_line_cm-1": 327, "strongest_line_percent_of_area": 23, "strongest_line_efficiency_1e-9_per_cm_per_sr": 16, "total_efficiency_1e-9_per_cm_per_sr": 67, "lines": [{"frequency_cm-1": 46, "symmetry": "E", "area_percent_of_strongest": null, "kinetic_energy_and_motion": "Te 46%, Se 34%, Mg 20%"}, {"frequency_cm-1": 54, "symmetry": "E", "area_percent_of_strongest": "<1", "kinetic_energy_and_motion": "Se 68%, Mg 23%"}, {"frequency_cm-1": 73, "symmetry": "E", "area_percent_of_strongest": "<1", "kinetic_energy_and_motion": "Se 68%, Mg 24%"}, {"frequency_cm-1": 84, "symmetry": "B2", "area_percent_of_strongest": 2, "kinetic_energy_and_motion": "Se 43%, Te 41%, Mg 16%"}, {"frequency_cm-1": 84, "symmetry": "E", "area_percent_of_strongest": "<1", "kinetic_energy_and_motion": "Se 75%, Mg 25%"}, {"frequency_cm-1": 93, "symmetry": "A1", "area_percent_of_strongest": 41, "kinetic_energy_and_motion": "Se 82%, Mg 18%"}, {"frequency_cm-1": 147, "symmetry": "B2", "area_percent_of_strongest": 2, "kinetic_energy_and_motion": "Se 68%, Te 27%"}, {"frequency_cm-1": 156, "symmetry": "A1", "area_percent_of_strongest": 9, "kinetic_energy_and_motion": "Se 96%"}, {"frequency_cm-1": 250, "symmetry": "E", "area_percent_of_strongest": 15, "kinetic_energy_and_motion": "Mg 85%; stretches Mg–Te"}, {"frequency_cm-1": 261, "symmetry": "E", "area_percent_of_strongest": 15, "kinetic_energy_and_motion": "Mg 74%, Se 26%; stretches Mg–Se"}, {"frequency_cm-1": 267, "symmetry": "B2", "area_percent_of_strongest": 32, "kinetic_energy_and_motion": "Mg 78%, Se 19%; stretches Mg–Se"}, {"frequency_cm-1": 267, "symmetry": "E", "area_percent_of_strongest": 31, "kinetic_energy_and_motion": "Mg 76%, Se 24%; stretches Mg–Se"}, {"frequency_cm-1": 270, "symmetry": "E", "area_percent_of_strongest": 15, "kinetic_energy_and_motion": "Mg 76%, Se 24%; stretches Mg–Se"}, {"frequency_cm-1": 273, "symmetry": "E", "area_percent_of_strongest": 92, "kinetic_energy_and_motion": "Mg 76%, Se 24%; stretches Mg–Se"}, {"frequency_cm-1": 311, "symmetry": "B2", "area_percent_of_strongest": "<1", "kinetic_energy_and_motion": "Mg 97%; stretches Mg–Se"}, {"frequency_cm-1": 316, "symmetry": "A1", "area_percent_of_strongest": 69, "kinetic_energy_and_motion": "Mg 95%; stretches Mg–Se"}, {"frequency_cm-1": 324, "symmetry": "B2", "area_percent_of_strongest": 4, "kinetic_energy_and_motion": "Mg 84%; stretches Mg–Se"}, {"frequency_cm-1": 327, "symmetry": "A1", "area_percent_of_strongest": 100, "kinetic_energy_and_motion": "Mg 83%, Se 17%; stretches Mg–Se"}], "optical_modes_by_where_symmetry_allows_them": {"Raman": "4A1", "Raman and infrared": "5B2 + 9E"}, "mean_electronic_permittivity": 4.42}, "ground_state": {"method": "r²SCAN+rVV10", "program": "dft", "energy_above_hull_meV_per_atom": 30, "magnetic_order": "none"}, "notes_on_the_results": {"notes": ["Its lines under 50 cm⁻¹ aren't counted among the strongest, in the shares or in the efficiencies. They lie close to the laser's own line, and their areas go nearly as the inverse square of an unsure frequency. As calculated, and in percent of the strongest line above 50 cm⁻¹, the area is under 1 at 46 cm⁻¹.", "The line at 273 cm⁻¹ is 92% as strong as the strongest, so a small error could make them change places.", "In the vibration at 327 cm⁻¹, with the largest move of an atom taken as 0.1 Å, the first-order changes of length include −0.07 to +0.07 Å for Mg–Se (2.58 Å long) and −0.06 Å for Mg–Te (2.75 Å long).", "For the three strongest lines above 50 cm⁻¹, the sites with at least 15% of the kinetic energy are: Mg2 (44%) and Mg3 (39%) in the A1 line at 327 cm⁻¹; Mg3 (43%), Mg1 (31%) and Se1 (21%) in the E line at 273 cm⁻¹; Mg2 (49%) and Mg3 (46%) in the A1 line at 316 cm⁻¹. An element's sites are numbered in the structure's order.", "With a least direct gap of only 2.67 eV in r²SCAN+rVV10, the Raman strengths are rough, and in our test a gap of 1.2 eV gave ZnO the wrong strongest line. They grow fast as a gap narrows, so any error in the gap shows in them, and a laser of 2.33 eV that is near the real gap, or above it, gives other strengths, by resonance.", "Polar modes are given at their transverse frequencies, with only the Raman area that is scattered within about 15 cm⁻¹ of those. Their longitudinal and oblique waves scatter at other frequencies, up to 334 cm⁻¹, and are left out of the lines, the total and the shares.", "A separate calculation of its harmonic spectrum, by frozen waves, found no imaginary mode at its own wavevectors."]}, "run_times": {"this_property": ["r²SCAN+rVV10 finite-difference Γ-point phonons with their ground state (10 atoms, 81 k-points): 63 s on 16 vCPUs (AMD EPYC).", "r²SCAN DFPT permittivity and Born charges with their ground state (10 atoms, 81 k-points, further k-points of its own for the field's response): 41 s on 4 vCPUs (AMD EPYC 9R05).", "r²SCAN DFPT Raman tensors and χ⁽²⁾ with their ground state (10 atoms, 49 k-points, 200-point k-mesh for the density and further k-points of its own for the field's response): 2.9 min on 16 vCPUs (AMD EPYC).", "Together these used 65 vCPU-minutes."]}}